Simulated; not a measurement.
{"material": "amorphous SiO₂/largely crystalline HfO₂ with an oxide layer of 50% Be and 50% C, at 3.6×10¹⁴ cations/cm²", "family": "thinner and thicker dipole layers between amorphous silica and largely crystalline hafnia", "design": {"dopant": "Be", "codopant": "C", "share": 50, "cations": 4}, "added_cations_1e14_per_cm2": {"Be": 1.81, "C": 1.81}, "method": "Learned potentials made this structure. NEP89 quenched the two films, and PET-MAD relaxed them, and then, with every mass set to 25 u, melted the middle of the stack at 5000 K, held it at 3200 K for 4.5 ps, cooled it to 1400 K in 9 ps and then to 100 K, and relaxed it. r²SCAN at 500 eV (PAW, Γ point, dipole correction) then relaxed it for up to 12 steps, towards 0.12 eV/Å. Atoms tagged 0 stayed where the potentials put them, and those tagged 2 moved as one body. The undoped stacks' and crystalline oxides' values were calculated beforehand in the DFT code, with the same PAW files. A threshold shift is the vacuum step of a blank, which is the same stack with a layer of HfO₂, less this stack's. In trials with C alone, at eight cations a cell, no chain of bonds joined the silica to the hafnia in 12 of 16 cells. The shift of such a cell is that of two separate faces with the oxide between them, and not of a bonded gate stack. About half of the carbon was free CO₂. The blank's layer has as many cations as this one. What HSE06 adds to the blank is taken from a blank with eight. No cell was tested for whether bonds still join the silica to the hafnia.", "check_against_measurements": "At this dose the method failed its check. With La, Al and Y, mean shifts from the blank were 0.165 V off, where predicting no shift gives 0.166, though the three came out in the measured order. From the stack with no layer, which wasn't the check's zero, they were 0.05 V off. The measured values were interpolated or scaled from other doses, and the other elements and quantities are unchecked at this one. No measured shift was compared for Be. No measured shift was compared for C.", "limits": "There is no silicon channel, gate metal or fixed charge, and the layer was put at the interface by hand. The potentials have no explicit long-range electrostatics. PET-MAD's energies favour large dipoles more than r²SCAN's do, so it probably exaggerates differences between layers. The slab's free faces can set its gap. The melt's height is fixed by an assumed volume for each oxide, which the added thickness mostly repeats.", "note": "This is one small glass. Its step scatters from glass to glass by 0.6 to 1.2 V, depending on the layer, so only the mean of many is a prediction. A state's shares are as the DFT code divides it among the atoms, and another division would give other shares.", "zero_of_the_shifts": "The blank only adds HfO₂ to HfO₂, which should shift nothing, yet its vacuum step lies 0.21 ± 0.05 V from that of the stack with no layer, for an unknown cause. So the zero of these shifts is unsure by about that much, and those from the blank were mostly more negative than the measured ones. This layer's mean shift is negative from the blank and positive from the stack with no layer, so the calculation doesn't show which way it moves a threshold.", "threshold_shift_of_all_cells_V": {"mean": -0.078, "standard_error": 0.097, "cells": 120, "mean_from_the_stack_with_no_layer": 0.145}, "r2SCAN": {"vacuum_step_hafnia_less_silica_eV": -1.091, "slab_gap_eV": 4.389, "highest_filled_state_shares": {"O": 0.95, "Si": 0.0, "Hf": 0.04, "C": 0.0, "Be": 0.01}, "lowest_empty_state_shares": {"O": 0.38, "Si": 0.0, "Hf": 0.61, "C": 0.01, "Be": 0.0}, "threshold_shift_V": 0.175, "largest_force_left_eV_per_angstrom": 0.646, "dopants": {"Be": {"effective_coordination_number": 3.36, "oxygen_bond_angstrom": 1.585, "share_of_its_oxygens_on_Si": 0.0, "share_of_its_oxygens_on_Hf": 1.0}, "C": {"effective_coordination_number": 2.5, "oxygen_bond_angstrom": 1.224, "share_of_its_oxygens_on_Si": 0.0, "share_of_its_oxygens_on_Hf": 0.6}}, "Si_O_Si_bridges": 44, "oxygens_on_one_Si": 8, "O_O_bonds": 0}, "structure_from_the_learned_potentials": {"cell_angstrom": [10.5, 10.5, 28.0], "elements": "O Si O O O O O O Si Si O O O Si O O O Si O O Si O O O Si Si O Si Si Si Si O O O O O O Si Si O Si O Si O O O O O Si Si O O O Si O O O Si O O Si O Si O O Si Si O O O O O Hf O O O Hf O O O O O O O O O Hf O Hf O O O O O O O Hf O O O O O Hf O Hf O O O Hf O Hf Hf Hf O O O Hf O Hf Hf O O O Hf Hf O Hf O Hf O O Hf O O O Hf O Hf Hf Hf O Hf O O C O Be O O O C O O Be", "tags": "1100001100011111010100011011000110001000100101011100010010010101011010002121112222112222121221221112211112122222121211112112212221221111121221111111111111", "positions_angstrom": [[10.406, 6.095, 12.042], [0.771, 1.149, 9.429], [7.84, 9.416, 5.839], [8.157, 5.403, 7.628], [1.144, 0.239, 6.086], [3.814, 4.537, 5.826], [6.44, 8.867, 10.593], [6.647, 0.883, 9.905], [5.002, 1.686, 6.361], [2.759, 5.348, 6.789], [5.724, 2.92, 5.615], [3.084, 0.509, 12.459], [4.268, 10.197, 10.059], [2.996, 10.072, 11.076], [7.739, 5.577, 11.649], [6.0, 7.202, 12.506], [7.448, 3.324, 9.137], [9.271, 5.08, 11.497], [1.737, 1.59, 8.208], [2.622, 8.521, 11.413], [8.158, 5.497, 6.001], [0.932, 2.723, 5.888], [3.029, 6.828, 6.207], [9.451, 4.977, 9.893], [9.325, 10.051, 12.961], [9.995, 9.21, 8.891], [9.945, 8.422, 10.267], [10.235, 2.254, 11.933], [6.322, 9.556, 6.405], [4.019, 7.942, 6.823], [8.679, 4.283, 8.679], [5.453, 5.831, 10.137], [8.019, 9.124, 12.64], [1.177, 5.092, 6.688], [6.14, 9.698, 8.023], [0.122, 8.522, 5.843], [9.413, 3.616, 12.192], [4.744, 5.787, 8.685], [5.435, 4.437, 6.07], [9.903, 0.354, 8.941], [6.152, 5.834, 11.616], [5.652, 0.36, 5.745], [0.051, 3.935, 6.466], [5.486, 2.107, 13.074], [9.838, 3.474, 7.86], [5.209, 2.963, 10.448], [8.956, 8.503, 7.879], [1.662, 0.159, 10.354], [2.543, 1.954, 13.098], [6.181, 2.312, 9.307], [4.578, 7.365, 8.26], [5.369, 8.294, 5.991], [9.338, 4.465, 5.512], [6.476, 8.779, 12.232], [8.583, 6.984, 5.601], [2.973, 9.179, 6.732], [0.304, 2.348, 10.409], [1.333, 9.26, 6.69], [5.412, 1.902, 7.907], [3.254, 3.134, 12.233], [9.041, 8.372, 6.257], [5.446, 9.752, 12.964], [1.845, 1.586, 6.588], [9.365, 10.359, 14.522], [5.596, 4.886, 7.632], [4.88, 3.179, 12.043], [5.844, 9.998, 9.604], [3.397, 1.702, 6.178], [9.33, 0.915, 12.078], [3.217, 5.222, 8.372], [0.969, 8.95, 8.246], [6.674, 5.241, 5.371], [6.498, 7.715, 22.202], [1.114, 6.344, 17.748], [10.454, 5.976, 22.576], [1.804, 4.011, 17.392], [5.93, 6.501, 15.329], [3.462, 9.38, 14.919], [2.396, 9.472, 22.623], [5.201, 9.464, 22.572], [2.715, 4.217, 20.799], [10.495, 4.228, 20.612], [6.514, 9.442, 18.237], [6.04, 6.705, 17.248], [2.397, 5.966, 22.617], [7.97, 0.718, 20.811], [6.496, 0.715, 22.199], [7.642, 9.469, 22.629], [10.496, 4.394, 18.334], [0.001, 0.719, 20.616], [3.961, 6.253, 15.415], [10.447, 2.48, 22.566], [2.72, 0.717, 20.808], [4.354, 4.043, 16.896], [5.251, 7.709, 20.614], [7.973, 7.722, 20.818], [3.046, 5.774, 17.151], [1.404, 1.294, 17.305], [7.484, 5.109, 15.496], [5.244, 4.214, 20.606], [2.39, 2.471, 22.618], [9.311, 4.535, 16.639], [5.372, 0.704, 18.424], [9.253, 9.445, 19.15], [2.986, 2.338, 16.858], [0.003, 7.733, 20.623], [3.951, 2.378, 18.861], [7.967, 4.223, 20.806], [3.835, 5.966, 21.089], [7.638, 2.468, 22.617], [9.085, 5.972, 21.102], [1.247, 4.221, 22.196], [0.732, 7.842, 11.571], [5.25, 0.711, 20.611], [4.171, 5.854, 18.929], [5.2, 5.96, 22.568], [5.129, 7.852, 18.504], [6.653, 0.576, 15.267], [10.266, 7.717, 18.37], [7.975, 9.682, 15.668], [5.196, 2.467, 22.565], [3.092, 1.904, 14.644], [3.923, 9.616, 18.986], [1.253, 7.722, 22.206], [1.247, 0.721, 22.2], [9.37, 5.965, 19.024], [3.836, 9.468, 21.094], [7.643, 5.965, 22.627], [9.08, 2.472, 21.092], [0.173, 9.174, 12.785], [10.452, 9.48, 22.587], [3.831, 2.468, 21.088], [6.527, 2.239, 18.594], [7.34, 4.459, 17.625], [3.382, 7.851, 17.469], [5.0, 0.651, 14.332], [1.15, 9.277, 18.286], [6.493, 4.216, 22.194], [10.377, 0.653, 18.37], [9.089, 9.472, 21.106], [2.721, 7.72, 20.811], [5.535, 3.928, 18.49], [9.779, 2.549, 18.872], [4.442, 0.908, 16.648], [8.034, 4.701, 16.59], [8.714, 0.287, 17.257], [2.644, 9.013, 18.199], [6.681, 8.24, 15.052], [8.804, 8.254, 17.077], [5.406, 4.674, 12.463], [2.546, 8.668, 14.966], [0.95, 2.127, 13.005], [1.618, 7.988, 14.995], [8.142, 9.457, 18.101]]}, "structure_after_r2SCAN": {"cell_angstrom": [10.5, 10.5, 28.0], "elements": "O Si O O O O O O Si Si O O O Si O O O Si O O Si O O O Si Si O Si Si Si Si O O O O O O Si Si O Si O Si O O O O O Si Si O O O Si O O O Si O O Si O Si O O Si Si O O O O O Hf O O O Hf O O O O O O O O O Hf O Hf O O O O O O O Hf O O O O O Hf O Hf O O O Hf O Hf Hf Hf O O O Hf O Hf Hf O O O Hf Hf O Hf O Hf O O Hf O O O Hf O Hf Hf Hf O Hf O O C O Be O O O C O O Be", "tags": "1100001100011111010100011011000110001000100101011100010010010101011010002121112222112222121221221112211112122222121211112112212221221111121221111111111111", "positions_angstrom": [[10.301, 6.133, 12.076], [0.755, 1.162, 9.412], [7.84, 9.416, 5.839], [8.157, 5.403, 7.628], [1.144, 0.239, 6.086], [3.814, 4.537, 5.826], [6.481, 8.864, 10.581], [6.636, 0.881, 9.91], [5.002, 1.686, 6.361], [2.759, 5.348, 6.789], [5.724, 2.92, 5.615], [3.058, 0.504, 12.386], [4.262, 10.163, 10.01], [2.979, 10.054, 11.014], [7.678, 5.552, 11.628], [5.93, 7.166, 12.456], [7.448, 3.324, 9.137], [9.222, 5.1, 11.491], [1.737, 1.59, 8.208], [2.582, 8.521, 11.374], [8.158, 5.497, 6.001], [0.932, 2.723, 5.888], [3.029, 6.828, 6.207], [9.431, 4.999, 9.891], [9.232, 10.163, 12.906], [9.995, 9.21, 8.891], [9.978, 8.406, 10.264], [10.137, 2.266, 11.844], [6.322, 9.556, 6.405], [4.019, 7.942, 6.823], [8.679, 4.283, 8.679], [5.417, 5.803, 10.133], [7.904, 9.153, 12.783], [1.177, 5.092, 6.688], [6.14, 9.698, 8.023], [0.122, 8.522, 5.843], [9.352, 3.629, 12.161], [4.744, 5.787, 8.685], [5.435, 4.437, 6.07], [9.903, 0.354, 8.941], [6.104, 5.794, 11.595], [5.652, 0.36, 5.745], [0.051, 3.935, 6.466], [5.38, 2.082, 13.052], [9.838, 3.474, 7.86], [5.199, 2.967, 10.436], [8.956, 8.503, 7.879], [1.654, 0.184, 10.326], [2.448, 1.938, 12.973], [6.179, 2.31, 9.306], [4.578, 7.365, 8.26], [5.369, 8.294, 5.991], [9.338, 4.465, 5.512], [6.399, 8.748, 12.216], [8.583, 6.984, 5.601], [2.973, 9.179, 6.732], [0.254, 2.38, 10.345], [1.333, 9.26, 6.69], [5.412, 1.902, 7.907], [3.176, 3.13, 12.136], [9.041, 8.372, 6.257], [5.289, 9.701, 12.821], [1.845, 1.586, 6.588], [9.258, 10.52, 14.448], [5.596, 4.886, 7.632], [4.813, 3.161, 12.02], [5.85, 9.99, 9.6], [3.397, 1.702, 6.178], [9.172, 0.962, 11.94], [3.217, 5.222, 8.372], [0.969, 8.95, 8.246], [6.674, 5.241, 5.371], [6.321, 7.448, 21.86], [0.892, 6.119, 17.275], [10.277, 5.71, 22.233], [1.609, 3.778, 17.15], [5.732, 6.306, 14.998], [3.275, 9.021, 14.564], [2.219, 9.206, 22.28], [5.024, 9.197, 22.229], [2.538, 3.95, 20.456], [10.318, 3.961, 20.27], [6.322, 9.149, 17.942], [5.792, 6.373, 16.941], [2.22, 5.7, 22.274], [7.793, 0.451, 20.469], [6.319, 0.449, 21.856], [7.465, 9.202, 22.286], [10.266, 4.118, 17.99], [-0.176, 0.452, 20.273], [3.769, 6.039, 15.061], [10.27, 2.213, 22.224], [2.543, 0.451, 20.465], [4.146, 3.804, 16.571], [5.074, 7.442, 20.271], [7.796, 7.455, 20.475], [2.842, 5.544, 16.8], [1.16, 1.074, 17.017], [7.306, 4.93, 15.149], [5.067, 3.947, 20.263], [2.213, 2.205, 22.275], [9.124, 4.271, 16.261], [5.221, 0.437, 18.101], [9.057, 9.148, 18.809], [2.764, 2.11, 16.659], [-0.174, 7.467, 20.28], [3.764, 2.116, 18.547], [7.79, 3.957, 20.463], [3.658, 5.7, 20.746], [7.461, 2.202, 22.275], [8.908, 5.705, 20.759], [1.07, 3.954, 21.853], [0.699, 7.858, 11.661], [5.073, 0.444, 20.268], [3.944, 5.6, 18.602], [5.023, 5.693, 22.225], [4.92, 7.589, 18.168], [6.472, 0.432, 15.127], [10.081, 7.462, 17.991], [7.811, 9.525, 15.344], [5.018, 2.2, 22.222], [2.947, 1.865, 14.514], [3.725, 9.363, 18.641], [1.076, 7.455, 21.863], [1.07, 0.454, 21.858], [9.196, 5.71, 18.672], [3.659, 9.201, 20.752], [7.466, 5.698, 22.284], [8.903, 2.206, 20.75], [0.078, 9.312, 12.698], [10.275, 9.213, 22.244], [3.654, 2.201, 20.745], [6.31, 2.016, 18.222], [7.163, 4.207, 17.256], [3.176, 7.595, 17.129], [4.815, 0.566, 14.224], [0.955, 9.031, 17.924], [6.316, 3.95, 21.851], [10.139, 0.394, 18.052], [8.912, 9.206, 20.764], [2.544, 7.453, 20.468], [5.354, 3.725, 18.132], [9.539, 2.291, 18.549], [4.188, 0.605, 16.364], [7.852, 4.469, 16.221], [8.43, 0.048, 17.007], [2.454, 8.783, 17.827], [6.398, 8.1, 14.883], [8.636, 8.041, 16.685], [5.34, 4.66, 12.466], [2.499, 8.214, 14.263], [0.857, 2.069, 12.891], [1.659, 7.464, 13.937], [7.938, 9.178, 17.764]]}, "run_times": ["melt and quench of 2 cells with the learned potential PET-MAD, 64 runs (154 atoms): 2,190 to 4,213 s each on 4 vCPUs (AMD EPYC, Intel Xeon).", "r²SCAN relaxation, 121 runs (154 atoms): 111 to 4,008 s each on 16 vCPUs (AMD EPYC, Intel Xeon).", "HSE06 single point, 4 runs (154 atoms): 328 to 388 s each on 16 vCPUs (AMD EPYC)."]}